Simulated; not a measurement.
{"formula": "CdHfSiO5", "space_group": "C2/c", "property": "electric field gradients and quadrupole couplings", "method": {"name": "r²SCAN", "program": "dft", "known_error": "In our tests on 74 crystals, 83 quadrupole couplings of various elements lay typically 10% from the measured ones, and within 25% four times in five, though small ones can be far off."}, "notes": ["The gradients are for atoms at rest. Vzz is the tensor's principal value of largest size. A coupling is the size of eQVzz/h, for the isotope's tabulated quadrupole moment Q (Stone, IAEA, INDC(NDS)-0833, 2021). A site's number counts its element's sites in the structure's order.", "Spin–orbit coupling is left out, which can move the gradients at and beside Hf. In our tests it moved some heavy elements' by next to nothing, and Bi's in Bi₂Se₃ by over half.", "The remaining notes are on the crystal's structure and ground state.", "The gap in r²SCAN is typically 20 to 30% too narrow, by our tests."], "caution": "Some of these results are doubtful; see the notes after them.", "structure": {"cell": {"a": 6.831, "b": 8.718, "c": 7.479, "beta": 114.37}, "sites": [["Cd", "4e", 0, 0.3341, 0.25], ["Hf", "4a", 0, 0, 0], ["Si", "4e", 0, 0.6761, 0.25], ["O", "4e", 0, 0.0901, 0.25], ["O", "8f", 0.1021, 0.2154, 0.6322], ["O", "8f", 0.1756, 0.4417, 0.9039]], "relaxed_in": "r²SCAN", "starting_structure": "a calculated one from the Alexandria database"}, "values": {"sites": {"Cd": {"Vzz_1e21_V_per_m2": -18.1, "asymmetry": 0.92}, "Hf": {"Vzz_1e21_V_per_m2": -22.7, "asymmetry": 0.25, "isotope": "177Hf", "quadrupole_coupling_size_MHz": 1853, "highest_NQR_line_MHz": 395}, "Si": {"Vzz_1e21_V_per_m2": 1.04, "asymmetry": 0.86}, "O1": {"Vzz_1e21_V_per_m2": 4.9, "asymmetry": 0.28, "Vzz_axis": "along b (towards a neighbouring Cd)", "isotope": "17O", "quadrupole_coupling_size_MHz": 3.03, "highest_NQR_line_MHz": 0.896}, "O2": {"Vzz_1e21_V_per_m2": 4.71, "asymmetry": 0.52, "Vzz_axis": "towards a neighbouring Si", "isotope": "17O", "quadrupole_coupling_size_MHz": 2.91, "highest_NQR_line_MHz": 0.834}, "O3": {"Vzz_1e21_V_per_m2": -4.44, "asymmetry": 0.95, "Vzz_axis": "at 83° to its shortest bond (to Si)", "isotope": "17O", "quadrupole_coupling_size_MHz": 2.75, "highest_NQR_line_MHz": 0.732}}}, "ground_state": {"method": "r²SCAN", "program": "dft", "energy_above_hull_meV_per_atom": 37, "magnetic_order": "none"}, "notes_on_the_results": {"notes": ["By Löwdin's projections, O1's p orbital along the axis of Vzz holds 1.65 electrons, and the two across it 1.72 each on average; O2's p orbital along the axis of Vzz holds 1.64 electrons, and the two across it 1.77 each on average; O3's p orbital along the axis of Vzz holds 1.80 electrons, and the two across it 1.69 each on average. These counts move charge from anions to cations, so they compare only between sites with like neighbours, and to about 0.03 electron. In our tests an imbalance of under 0.2 electron followed the gradient poorly.", "Where the asymmetry is near 1, Vzz's sign and axis say little."]}, "run_times": {"this_property": ["r²SCAN single point with electric field gradients (16 atoms, 180 k-points): 9 s on 16 vCPUs (Intel Xeon).", "r²SCAN single point (16 atoms, 180 k-points): 12 s on 16 vCPUs (Intel Xeon).", "Together these used 5.6 vCPU-minutes."]}}